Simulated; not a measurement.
{"formula": "Li2VSiO5", "space_group": "P4/nmm", "property": "band gap", "method": {"name": "HSE06, without phonons or spin–orbit coupling", "program": "dft", "known_error": "In our tests on seven magnetic oxides of Ti or V, HSE06's gap was 0.9 to 2.2 eV wider than the measured one."}, "notes": ["Whether the gap is direct is judged in the zone of the magnetic cell, which is twice as large as the crystal's primitive cell and folds its bands.", "Excitations within a partly filled d shell can absorb light far below this gap.", "The remaining notes are on the crystal's structure and ground state.", "r²SCAN+U can choose the wrong magnetic order, or give one to a crystal that really has none.", "A U can give moments to a compound with one d electron that really has none, as it does the metal SrVO₃, and VO₂, whose ions really pair."], "values": {"band_gap_eV": 3.98, "gap_type": "indirect", "least_direct_gap_eV": 4.05, "sizes_of_the_largest_moments_within_atomic_spheres_μB": {"V": 0.71}}, "measured": ["Measured: ordered moment 0.63 μB (for V, at 1.44 K, by neutron diffraction, on a powder).", "Measured: ordered moment 0.55 μB (powder, for V, 1.5 K, polarised neutron diffraction)."], "structure": {"origin_choice": 2, "cell": {"a": 6.339, "c": 4.455}, "sites": [["Li", "4d", 0, 0, 0], ["V", "2c", 0.25, 0.25, 0.4164], ["Si", "2b", 0.75, 0.25, 0.5], ["O", "2c", 0.25, 0.25, 0.784], ["O", "8i", 0.25, 0.5438, 0.2814]], "relaxed_in": "r²SCAN+U (U = 1 eV on V)", "starting_structure": "a measured one from the Crystallography Open Database"}, "ground_state": {"method": "r²SCAN+U", "program": "dft", "energy_above_hull_meV_per_atom": 0, "band_gap_eV": 2.27, "magnetic_order": "antiferromagnetic"}, "run_times": {"this_property": ["HSE06 single point with band energies (36 atoms, 45 k-points, bands at 7 k-points, spin-polarised): 95 s on 16 vCPUs (AMD EPYC)."]}}